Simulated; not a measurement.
{"formula": "La5Ga2P", "space_group": "Pnma", "property": "magnetic ground state among collinear orders", "method": {"name": "r²SCAN", "program": "dft", "known_error": "On metals with no moment on V to Ni or in an f shell in our tests, it told rightly whether a magnet has a net moment or is an antiferromagnet in 4 of 7, gave moments to 7 of 18 that have no magnetic order, and made weak magnets' moments several times too large. Its competing phases and elements may have used any of our builds. Put on one zero, their energies agreed within 0.13 meV per atom in nine of ten, but about one magnetic run in fifty ended in another state."}, "notes": ["The moments are spins alone, and a site's is that within a sphere whose radius is about 0.4 of its atom's shortest bond.", "A label such as La1 counts that element's sites, in the structure's order.", "r²SCAN can give a metal moments that are too large, or that the real one lacks, and can choose the wrong order."], "caution": "Some of these results are doubtful; see the notes after them.", "structure": {"cell": {"a": 12.482, "b": 9.382, "c": 8.167}, "sites": [["La", "4c", 0.0078, 0.25, 0.0531], ["La", "4c", 0.2125, 0.25, 0.3191], ["La", "4c", 0.2998, 0.25, 0.8386], ["La", "8d", 0.0729, 0.0441, 0.6837], ["Ga", "8d", 0.1729, 0.5095, 0.0512], ["P", "4c", 0.4799, 0.25, 0.0734]], "relaxed_in": "r²SCAN", "starting_structure": "a calculated one from the Alexandria database"}, "values": {"magnetic_order": "antiferromagnetic", "kind_of_order_is_decided_in_this_method": true, "net_moment_μB_per_formula_unit": 0.0, "site_moments_μB": {"La1": [0.11, -0.11], "La2": [0.04, -0.04], "La3": [0.03, -0.03], "La4": [0.15, -0.15]}, "list_of_orders": [{"order": "the ground state's order (spins opposed in none of the La4–La4 pairs at 3.62 Å, none at 5.54 Å and all at 6.09 Å)", "energy_meV_per_magnetic_atom": -2.6}, {"order": "spins opposed in none of the La4–La4 pairs at 3.62 Å, all at 5.54 Å and half at 6.09 Å", "energy_meV_per_magnetic_atom": -1.2}, {"order": "parallel spins on La4 with La1 and the smaller La4 opposed (0.2 μB on only 3/4 of the La)", "energy_meV_per_magnetic_atom": -0.6}, {"order": "parallel spins", "energy_meV_per_magnetic_atom": 0}]}, "ground_state": {"method": "r²SCAN", "program": "dft", "energy_above_hull_meV_per_atom": 53}, "notes_on_the_results": {"notes": ["By their coarse meshes of k-points, the list's energies can be several meV off.", "Spins are parallel out to 5.86 Å, and opposed in all of the La1–La4 pairs at 6.01 Å and in all of the La4–La4 pairs at 6.07 Å.", "This is the lowest state found from 34 collinear starts. The list's distances and energies, per magnetic atom, are from rougher runs with fewer k-points, on the structure relaxed from parallel spins. With the full k-points, and relaxed only where that promised a gain, this state lies 4.2 meV per magnetic atom below the state whose large La spins are parallel. The list leaves out further states, from +4.4 up. The atoms that count as magnetic here are 3/5 of the La."]}}